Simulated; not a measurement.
{"formula": "Ti3AlC2", "space_group": "P6_3/mmc", "property": "the elastic constants, and the bulk, shear and Young's moduli, in a hybrid", "method": {"name": "small strains in a hybrid, starting from the crystal as relaxed in r²SCANh", "program": "dft", "run_in": "r²SCANh", "as_run": ["The DFT code strained the relaxed crystal in r²SCANh. Its stresses are corrected for a coarse k-mesh by runs of r²SCAN. r²SCAN has next to no gap there, so that correction is rough. With unscreened exchange a metal's shear constants may be further off."], "in_general": "The crystal is strained slightly along each independent direction, in the hybrid that relaxed it and its own magnetic order. Each cell's atoms are relaxed on a coarse k-mesh, and r²SCAN's change of stress on a fine one corrects for that, except in a magnetic or correlated insulator, or where a strain nearly closes r²SCAN's gap. The moduli are Hill's means at 0 K. The DFT code relaxes the crystal and each strained cell's atoms, and gives the stresses. Our own scripts combine them and fit the constants.", "caveats": ["Those differ slightly, which adds to the error of any difference between the runs, and can by itself fail a check."]}, "caution": "Some of these results are doubtful; see the notes after them.", "values": {"bulk_modulus_in_GPa": 176, "shear_modulus_in_GPa": 146, "Young's_modulus_in_GPa": 343}, "structure": {"cell": {"a": 3.062, "c": 18.563}, "sites": [["Ti", "2a", 0, 0, 0], ["Ti", "4f", "1/3", "2/3", 0.1273], ["Al", "2b", 0, 0, 0.25], ["C", "4f", "1/3", "2/3", 0.5696]], "relaxed_in": "r²SCANh", "starting_structure": "a calculated one from the Materials Project"}, "notes_on_the_results": {"notes": ["The DFT code strained the relaxed crystal in r²SCANh. Its stresses are corrected for a coarse k-mesh by runs of r²SCAN. r²SCAN has next to no gap there, so that correction is rough. With unscreened exchange a metal's shear constants may be further off.", "Elastic constants in GPa (atoms relaxed under strains of about 2%, x along a and y in the plane of a and b): C₁₁ = 400, C₁₂ = 81.5, C₁₃ = 73.0, C₃₃ = 334, C₄₄ = 136.", "A polycrystal, by Hill's mean: bulk modulus 176 GPa, shear modulus 146 GPa, Young's modulus 343 GPa, Poisson's ratio 0.17.", "With 162 k-points on the coarse mesh in place of 128, the bulk and shear moduli are 176 and 145 GPa, and single strains' stiffnesses move by up to 1%.", "Held at the hybrid's lattice and not its own, and with its atoms relaxed, r²SCAN gives a bulk modulus of 174 GPa and a shear modulus of 141 GPa."], "on_the_method": {"caveats": ["With 162 k-points on the coarse mesh in place of 128, the bulk and shear moduli are 176 and 145 GPa, and single strains' stiffnesses move by up to 1%."]}}, "run_times": {"this_calculation": ["r²SCAN relaxation in a fixed cell for the elastic constants, 5 runs (12 atoms, 1,444 k-points): from 23 s (4 steps) to 3.0 min (6 steps) on 16 vCPUs, summing to 7.3 min.", "r²SCANh relaxation in a fixed cell for the elastic constants, 4 runs (12 atoms, 128 k-points): from 2.5 min to 3.0 min (both of those: 3 steps) on 16 vCPUs (AMD EPYC), summing to 11 min.", "r²SCAN single point for the elastic constants, 8 runs (12 atoms): from 15 s to 25 s (both of those: 162 k-points) on 4 vCPUs (Intel Xeon), summing to 2.7 min.", "r²SCAN single point for the elastic constants, 3 runs (12 atoms, 1,444 k-points): 4 to 21 s each on 16 vCPUs (AMD EPYC), summing to 36 s.", "r²SCAN single point for the elastic constants (12 atoms, 1,444 k-points): 23 s on 4 vCPUs (Intel Xeon).", "r²SCANh single point for the elastic constants, 4 runs (12 atoms, 162 k-points): 30 s to 1.7 min each on 16 vCPUs, summing to 4.3 min.", "Together these used 6.5 vCPU-hours."]}}